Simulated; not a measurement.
{"formula": "Y2PdPtAl4", "space_group": "Amm2", "property": "orbital make-up of the electronic states", "method": {"name": "r²SCAN, with Löwdin's projections of the states", "program": "our DFT code", "known_error": "In our tests on 61 crystals, our DFT code and VASP agreed within 0.05 eV on a centre and 1 point on a share nine times in ten, but another choice of orbitals often changes a share by 10 to 60% of itself, and typically moves a centre by 0.1 eV, or by 0.3 for an early metal's d and 0.7 for a metal's p."}, "notes": ["Our DFT code projects the states on free atoms' orbitals, made orthogonal by Löwdin's method, and our own script averages over energy, so counts and shares are approximate.", "A shell's centre is the mean energy of the middle 80% of its filled states, over all its element's atoms, and its marks are the means around their 10% and 90% points. Its count includes its share of the bonds, so a formally empty shell has one too.", "Energies are from the Fermi level, and states are counted down to −12 eV, or −17 for Y 4d and Al 3p. A shell may have gaps between its marks, so its centre is a mean and needn't be a level. Weight in a distant band can pull a mark far out, and the centre too.", "Densities of states are of both spins, and are converged to about 5%, except beside narrow peaks and in dips. Those at the Fermi level are averaged over about 0.1 eV, so beside a steep edge they take in its tail.", "The rest of the states lies in shells that aren't named, such as most elements' outer s, or in no orbital, as between the atoms. Most metals' empty p shells aren't projected on, so their neighbours' counts and shares take in part of that weight.", "The d shell of Y is wide enough to take in part of the neighbours' states, so its weight in the filled states and at the Fermi level can be too high.", "These states are calculated without spin–orbit coupling, which would split Pt 5d."], "structure": {"cell": {"a": 6.931, "b": 4.242, "c": 10.356}, "sites": [["Y", "2a", 0, 0, 0], ["Y", "2b", 0.5, 0, 0.1364], ["Pd", "2a", 0, 0, 0.2796], ["Pt", "2b", 0.5, 0, 0.8561], ["Al", "4c", 0.1962, 0, 0.7158], ["Al", "4c", 0.3042, 0, 0.419]], "relaxed_in": "r²SCAN", "starting_structure": "a calculated one from the Open Quantum Materials Database"}, "values": {"filled_shells": {"Y 4d": {"electrons_per_atom": 2.1, "centre_eV": -2.3, "lower_mark_eV": -6.0, "upper_mark_eV": -0.2}, "Pd 4d": {"electrons_per_atom": 9.3, "centre_eV": -3.96, "lower_mark_eV": -5.1, "upper_mark_eV": -2.6}, "Pt 5d": {"electrons_per_atom": 9.0, "centre_eV": -4.11, "lower_mark_eV": -5.5, "upper_mark_eV": -2.4}, "Al 3p": {"electrons_per_atom": 2.3, "centre_eV": -2.89, "lower_mark_eV": -6.5, "upper_mark_eV": -0.5}}, "states_at_the_fermi_level_per_eV_per_atom": 0.35, "mean_states_per_eV_per_atom_in_ranges_from_the_fermi_level": {"−1.5 to 0 eV": 0.55, "−0.3 to 0 eV": 0.52, "0 to 0.3 eV": 0.28, "0 to 1.5 eV": 0.39}, "shares_at_the_fermi_level_percent": {"Y 4d": 44, "Al 3p": 37, "Pt 5d": 5, "Pd 4d": 4, "the rest": 11}, "states_at_the_fermi_level_per_eV_per_atom_of_its_element": {"Y 4d": 0.61, "Pd 4d": 0.1, "Pt 5d": 0.13, "Al 3p": 0.26}}, "ground_state": {"method": "r²SCAN", "program": "our DFT code", "energy_above_hull_meV_per_atom": 1, "magnetic_order": "none"}, "notes_on_the_results": {"notes": ["Within 1.5 eV of the Fermi level the density of states, per eV and atom and averaged over about 0.1 eV, is highest (0.94) at +1.40 eV. Within 1.5 eV of the Fermi level it is lowest (0.20) at +0.70 eV."]}, "run_times": {"this_property": ["Our DFT code, r²SCAN single point with density of states (8 atoms, 405 k-points, 2,890-point k-mesh for the density of states): 20 s on 16 vCPUs (AMD EPYC)."]}}